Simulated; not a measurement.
{"formula": "La2NiAl10", "space_group": "I4/mmm", "property": "optical response and colour of a metal", "method": {"name": "r²SCAN", "program": "dft", "known_error": "In our tests on 21 metals, its reflectance near 633 nm missed the measured one by 4 percentage points in the median, but by 19 to 28 in copper, TiN and AuAl₂, and in an earlier test by 38 in VN."}, "notes": ["The spectrum is that of independent particles, without local fields or spin–orbit coupling. The free electrons' damping isn't calculated, but taken as 0.1 eV. The transitions between bands are smeared by 0.1 eV, and their lifetimes, which would smooth peaks and dips, are left out.", "A reflectance is a flat surface's at normal incidence, and the colour is that of its mirror reflection in daylight. They and ε are means over polarisations. The film is free-standing and has that mean ε, and the sunlight is AM1.5G. The sphere is far smaller than the wavelength, and a value for a range is a mean over photon energy. The dip is the lowest clear local minimum from 390 to 750 nm, and its place is only rough.", "r²SCAN misplaces the f levels of La, so the transitions from or to them are unreliable.", "The lowest plasmon is taken as the first energy at which ε₁ rises through zero with an ε₂ under 2, or under 5 if that zero is sharp. The strongest peak of energy loss can lie far higher. Over 8 eV ε₁ often grazes zero, so the plasmon can be many eV wide, and another zero could have counted. Its energy hasn't been tested against measurement."], "structure": {"cell": {"a": 4.308, "c": 27.472}, "sites": [["La", "4e", 0, 0, 0.1454], ["Ni", "2a", 0, 0, 0], ["Al", "4d", 0, 0.5, 0.25], ["Al", "4e", 0, 0, 0.3047], ["Al", "4e", 0, 0, 0.3963], ["Al", "8g", 0, 0.5, 0.0473]], "relaxed_in": "r²SCAN", "starting_structure": "a calculated one, made by putting other elements into a structure from the Materials Project or the Crystallography Open Database and relaxing it with the learned potential PET-OMat"}, "values": {"unscreened_plasma_energy_of_free_electrons_eV": 3.35, "least_unscreened_plasma_energy_over_polarisations_eV": 2.32, "polarisation_of_plasmon_and_onset": "across c", "lowest_plasmon_eV": 14.11, "interband_onset_eV": null, "reflectance_percent": {"450 nm": 57, "550 nm": 60, "633 nm": 62, "650 nm": 62}, "permittivity_at_633_nm": {"ε1": -3.2, "ε2": 29}, "dip_in_reflectance": {"wavelength_nm": 440, "reflectance_percent": 57}, "interband_ε2": {"0.5 eV": 65, "0.75 eV": 48, "1 eV": 37, "1.25 eV": 32, "1.5 eV": 35, "2 eV": 28, "3 eV": 21, "5 eV": 6.7}, "plasmonic_quality_−ε1/ε2_at_633_nm": 0.11, "colour_CIELAB": {"L*": 82, "a*": 0, "b*": 3, "C*": 3}, "sunlight_absorbed_by_an_opaque_piece_percent": 38, "daylight_through_a_10_nm_film_percent": 17, "width_of_hyperbolic_range_eV": 0.0, "absorption_of_a_small_sphere_in_water_um2_per_um3": {"400 to 700 nm": 11, "700 to 1350 nm": 3.8}, "mean_interband_ε2_from_800_to_2500_nm": 41}, "ground_state": {"method": "r²SCAN", "program": "dft", "energy_above_hull_meV_per_atom": 5, "magnetic_order": "none"}, "notes_on_the_results": {"notes": ["The free electrons' plasma energy is 3.35 eV (3.8 across c and 2.3 along c). The plasmon is given for light polarised across c, where the crystal conducts best. That polarisation's ε₁ first rises through zero at 1.31 eV, but with an ε₂ of 31 that is too damped to count as a plasmon. The lowest zero that is sharp, or has little loss, is the plasmon at 14.11 eV.", "For light polarised across c, the ε₂ of the transitions between bands is already over 1 at 0.3 eV, the lowest energy that is looked at, so no onset is given. A clear window, in which it stays under 1 just above the plasmon, is looked for only where the plasmon lies under 5 eV.", "At 633 nm, depending on the polarisation, it reflects 60% across c and 65% along c, a contrast of 5 points.", "The absorption of a small sphere of it in water has no strong, clear peak between 0.5 and 5 eV, but rises to 66 μm² per μm³ by 5 eV. The sphere's plasmon needs ε₁ near −3.5 and a small ε₂.", "From 0.3 eV, the lowest energy that is looked at, to 1.31 eV, ε₁ is negative for one polarisation and positive for another. But to count as hyperbolic it has to be larger in size than ε₂ in both, and no such range is 0.05 eV wide. Within that stretch it comes nearest at 0.40 eV, where ε is −75 + 96i across c and 26 + 77i along c."]}, "run_times": {"this_property": ["r²SCAN single point with independent-particle optics (13 atoms, 256 k-points, 128-point k-mesh for the optics, 139 bands, k·p interpolation between the k-points): 86 s on 4 vCPUs (AMD EPYC)."]}}